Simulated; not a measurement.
{"title": "SiH₂Cl* → SiH₂* + Cl*, at the two atoms of one dimer (Ge–SiH₂Cl and Ge–Cl) on Ge(001)-2×1, strained by +1.5% in its plane", "sort": "decomposition of an adsorbed fragment", "process": "epitaxy on Ge from the vapour, or its doping, pretreatment or contamination", "equation": "SiH₂Cl* → SiH₂* + Cl*", "surface": "Ge(001)-2×1, strained by +1.5% in its plane: rows of dimers, eight to a cell. It is clean but for the reacting site. The site is the two atoms of one dimer (Ge and Ge), of which the first bears SiH₂Cl and the second Cl. In the equation, * marks a group on the surface.", "series": [{"series": "decomposition of an adsorbed fragment, as the strain changes (reaction: SiH₂Cl* → SiH₂* + Cl*; crystal: Ge; face: (001)-2×1; cover of the other sites: none; other atom's group: Cl; at the two atoms of one dimer (Ge–SiH₂Cl and Ge–Cl))", "what_changes": "the strain", "here": "strained by +1.5% in its plane"}, {"series": "decomposition of an adsorbed fragment, as the crystal changes (reaction: SiH₂Cl* → SiH₂* + Cl*; face: (001)-2×1; cover of the other sites: none; site: the two atoms of one dimer; other atom's group: Cl; strain: strained by +1.5% in its plane)", "what_changes": "the crystal", "here": "Ge, at the two atoms of one dimer (Ge–SiH₂Cl and Ge–Cl)"}, {"series": "decomposition of an adsorbed fragment, as the reaction changes (crystal: Ge; face: (001)-2×1; cover of the other sites: none; other atom's group: Cl; strain: strained by +1.5% in its plane; at the two atoms of one dimer (Ge–SiH₂Cl and Ge–Cl))", "what_changes": "the reaction", "here": "SiH₂Cl* → SiH₂* + Cl*"}], "method": {"slab": "The slab has 7 atomic layers, and was built, before its strain, at the bulk's r²SCAN+rVV10 lattice constants. Its lowest two layers are held, as is the underside's ending of H. The top's reconstruction and cover were chosen, and weren't tested against others. For this record DFT relaxed all but the 64 held atoms of the slab's 149 (Ge₁₁₂SiH₃₄Cl₂), in a periodic cell of 16.24 by 16.24 Å at 90° (2.64 nm²) that is 25 Å high.", "dft": "Plane-wave PAW DFT in our DFT code, with a cutoff of 510 eV (around which the plane waves fade out), the single k-point (0.25, 0.25), Gaussian smearing of 0.02 eV and a dipole correction. Structures were converged on r²SCAN+rVV10's own forces, to 0.03 eV/Å unless a doubt says otherwise, by our optimiser, in which a learned potential only chooses the next point. Each energy is then a single point with a search for lower electronic states, magnetic ones included. The values in HSE06-D3(BJ), rev-vdW-DF2 and RPBE are such single points on r²SCAN+rVV10's structures, and not those methods' own minima or saddles. RPBE has no dispersion term, so can put a state that dispersion binds, as it does a large adsorbed molecule, far too high.", "search": "Paths were searched with the potential PET-MAD (PET-MAD-S 1.6, learned from r²SCAN without spin), with D3(BJ) added. From 7 choices of reacting atoms it relaxed 286 poses with the bonds half made, tried to climb from 10 of them to saddles, and drove the bonds from 30 other starts, and found 18 paths, repeats included. The choices were of these sorts: the group's Cl moves to a surface Ge atom that is two bonds from its site, and its Si atom bonds to a surface Ge atom that is bonded to its site; the group's Cl moves to a surface Ge atom that is two bonds from its site, and its Si atom bonds to a surface Ge atom that is two bonds from its site; the group's Cl moves to a surface Ge atom that is three or more bonds from its site, and its Si atom bonds to a surface Ge atom that is bonded to its site; the group's Cl moves to a surface Ge atom that is three or more bonds from its site, and its Si atom bonds to a surface Ge atom that is two bonds from its site. 3 of the lowest paths were then tried in DFT. The record gives one that runs downhill from the gas if there is one, and otherwise the lowest, preferring those without side reactions. Each saddle has a negative curvature in DFT, and was followed down on both sides. A lower path, or another reaction altogether, may exist.", "zero_point_terms": "They are harmonic, from the vibrations of 13 atoms at and around the reacting bonds, with all the others held. Each is for r²SCAN+rVV10's own states, and needn't suit a method whose value is between others.", "warnings": "The optimiser's points go through the program's interface for dynamics, which can warn of a trajectory's energy whenever the search jumps to an unrelated structure. A real change of electronic state at a given structure shows against its single point, and is then listed as a doubt."}, "known_errors": ["This sort of step missed our check against measurements. Against a barrier that we estimated from the measured lifetime of SiH₃ on Si(001) and an assumed prefactor, with zero-point terms added and the lowest of our mechanisms, r²SCAN+rVV10 was 0.34 eV too low (36% of its size). On the same structures the error was 0.34 eV (37%) in HSE06-D3(BJ), 0.53 eV (56%) in rev-vdW-DF2, 0.40 eV (43%) in RPBE.", "In 94 random steps of this kind, a second search with two to four times the tries found a path more than 0.1 eV lower, or one with no barrier, in 6, where barriers averaged 1.0 eV. Six slower ones hadn't ended, and neither search can find a mechanism that wasn't among its routes.", "On our structures, mostly of non-metals, VASP's single points repeated 133 of r²SCAN+rVV10's barriers to 0.008 eV on average (1% of their mean size), and 159 reaction energies to 0.012 eV (1%). A finer k-mesh moved such values by under 0.01 eV on average (under 1%), and by 0.17 eV at most.", "Energies are electronic ones, extrapolated to no smearing, with no zero-point, thermal or entropy terms and no spin–orbit coupling. They hold for this slab and coverage, and the slab's size wasn't varied for this case."], "doubts": ["Some of these results are doubtful; see the notes after them."], "reacting_bonds": {"site_and_mechanism": "the group's Cl moves to a surface Ge atom that is three or more bonds from its site, and its Si atom bonds to a surface Ge atom that is two bonds from its site", "bonds_to_form": ["Cl147–Ge10", "Si146–Ge7"], "bonds_to_break": ["Si146–Cl147"]}, "outcome": "One saddle was found on the path.", "values": [{"quantity": "barrier", "definition": "The energy of the saddle less that of the surface before the step. The path itself starts 0.08 eV above the latter, and no barrier between those two was calculated.", "eV": {"r²SCAN+rVV10": 1.12, "HSE06-D3(BJ)": 1.18, "rev-vdW-DF2": 0.99, "RPBE": 1.2}, "agreement": "The slab's 3 methods with dispersion span 0.19 eV, or 17% of r²SCAN+rVV10's value.", "zero_point_term_to_add_eV": {"r²SCAN+rVV10": -0.03}}, {"quantity": "reverse barrier", "definition": "The energy of the saddle less that of the path's end.", "eV": {"r²SCAN+rVV10": 0.76, "HSE06-D3(BJ)": 0.67, "rev-vdW-DF2": 0.34, "RPBE": 0.54}, "agreement": "The slab's 3 methods with dispersion span 0.42 eV, or 55% of r²SCAN+rVV10's value.", "zero_point_term_to_add_eV": {"r²SCAN+rVV10": -0.01}}, {"quantity": "reaction energy", "definition": "The energy of the path's end less that of the surface before the step. It's negative where the step releases energy. The product is the minimum in which this path ends, relaxed again from a start with unpaired spins, and may not be the lowest.", "eV": {"r²SCAN+rVV10": 0.36, "HSE06-D3(BJ)": 0.51, "rev-vdW-DF2": 0.65, "RPBE": 0.66}, "agreement": "The slab's 3 methods with dispersion agree on the sign, and span 0.29 eV, or 81% of r²SCAN+rVV10's value. RPBE, without dispersion, has the same sign as r²SCAN+rVV10.", "zero_point_term_to_add_eV": {"r²SCAN+rVV10": -0.02}}, {"quantity": "reaction energy to the lowest product found", "definition": "The same equation's energy, to the lowest product of a separate search over sites and conformers, which was built by rule and relaxed by DFT. No path to that product was calculated. This case's series take this value. Its route or site, before it relaxed: the group's Si atom bridges to a Ge atom of the next dimer along the row, and what it loses takes that dimer's other atom. In it Ge15 is bonded to Ge27, Si146, Ge16 and Ge31; Ge16 is bonded to Cl147, Ge28, Ge32 and Ge15; Si146 is bonded to H149, H148, Ge11 and Ge15; Cl147 is bonded to Ge16.", "eV": {"r²SCAN+rVV10": 0.05, "HSE06-D3(BJ)": 0.12, "rev-vdW-DF2": 0.16, "RPBE": 0.18}, "agreement": "The slab's 3 methods with dispersion agree on the sign, and span 0.11 eV. RPBE, without dispersion, has the same sign as r²SCAN+rVV10."}], "rate_constants": {"about": "log₁₀ of rates in s⁻¹ over one saddle at one site, by harmonic transition-state theory. Each takes its method's energies, and r²SCAN+rVV10's quantum vibrations of the atoms that the zero-point terms cover, with those under 50 cm⁻¹ raised to that. The spread is that of the methods with dispersion. It isn't the whole error, since tunnelling, other paths, anharmonic motion and the other atoms' entropy are left out. None is given where a barrier is too low for the theory, or from a molecule that the method binds by under 3kT. They haven't been checked against measurements, and aren't rates of growth or etching.", "tables": [{"of": "From the surface before the step over the saddle.", "rates": [{"celsius": 300, "log10_per_second": {"r²SCAN+rVV10": 2.3, "HSE06-D3(BJ)": 1.8, "rev-vdW-DF2": 3.4, "RPBE": 1.6}, "spread_in_decades": 1.6}, {"celsius": 400, "log10_per_second": {"r²SCAN+rVV10": 3.7, "HSE06-D3(BJ)": 3.3, "rev-vdW-DF2": 4.7, "RPBE": 3.1}, "spread_in_decades": 1.4}, {"celsius": 500, "log10_per_second": {"r²SCAN+rVV10": 4.8, "HSE06-D3(BJ)": 4.4, "rev-vdW-DF2": 5.6, "RPBE": 4.3}, "spread_in_decades": 1.2}]}, {"of": "Backwards from the path's end over the saddle.", "rates": [{"celsius": 300, "log10_per_second": {"r²SCAN+rVV10": 6.0, "HSE06-D3(BJ)": 6.7, "rev-vdW-DF2": 9.6, "RPBE": 7.9}, "spread_in_decades": 3.6}, {"celsius": 400, "log10_per_second": {"r²SCAN+rVV10": 7.0, "HSE06-D3(BJ)": 7.6, "rev-vdW-DF2": 10.1, "RPBE": 8.6}, "spread_in_decades": 3.1}, {"celsius": 500, "log10_per_second": {"r²SCAN+rVV10": 7.7, "HSE06-D3(BJ)": 8.2, "rev-vdW-DF2": 10.4, "RPBE": 9.1}, "spread_in_decades": 2.7}]}]}, "notes": ["The search met a form of the surface 0.04 eV below the one that it began from, and energies count from the lower. A state that doesn't share that form may be too high by about as much.", "The first search's path had its top at +1.39 eV from the surface before the step in r²SCAN+rVV10, and a saddle at which none of the step's bonds was clearly changing. So the search was repeated from another seed. This record gives the second path. The first's last energy is +0.29 eV."], "states": {"about": "All of these are r²SCAN+rVV10's, unless a key names another method. An atom's number is its place in the cell, and a bonded neighbour is any atom within about 1.3 times the sum of the covalent radii, which at a saddle can be a mere contact. Energies count from the surface before the step, with any arriving gas far away. An imaginary wavenumber is from DFT's curvature along a direction that the optimiser's model gave, so its size is a lower limit. Stiff vibrations are the harmonic ones above 1300 cm⁻¹, of the atoms around the reacting bonds alone. Bader's charges are left out where their basins were doubtful, and on a slab with covalent bonds between like atoms, where their signs can mislead. Löwdin's are on another scale, and are too positive by the electrons that their orbitals miss, as their mean shows. Atoms' moments are Hirshfeld's. A slab's gap and edges are those of the whole thin slab at its k-points, surface states and underside included, so they aren't the material's own. Those points omit Γ, so they can overstate even the slab's gap, and serve only to compare states. The dipole is the whole cell's, and is positive where its positive end is on top.", "in_order": [{"state": "the surface before the step", "is": "a minimum", "energy_eV": 0.0, "lengths_Å": {"Cl147–Ge10": 3.7, "Si146–Ge7": 4.98, "Si146–Cl147": 2.08}, "stiff_vibrations_per_cm": [2214, 2234], "bonded_neighbours_Å": {"Ge7": "Ge19 2.45, Ge23 2.46, Ge8 2.52", "Ge10": "Ge22 2.46, Ge26 2.46, Ge9 2.54", "Si146": "H149 1.48, H148 1.48, Cl147 2.08, Ge11 2.37", "Cl147": "Si146 2.08"}, "loewdin_charges_e": {"Ge7": 0.2, "Ge10": 0.21, "Si146": 0.67, "Cl147": -0.26, "mean of all atoms": 0.03}, "gap_eV": {"r²SCAN+rVV10": 0.68, "HSE06-D3(BJ)": 1.02}, "band_edges_from_the_vacuum_eV": {"r²SCAN+rVV10": {"highest_filled": -5.26, "lowest_empty": -4.58}, "HSE06-D3(BJ)": {"highest_filled": -5.36, "lowest_empty": -4.34}}, "dipole_e_Å": -0.27}, {"state": "the path's start", "is": "a minimum", "energy_eV": 0.08, "lengths_Å": {"Cl147–Ge10": 3.74, "Si146–Ge7": 4.68, "Si146–Cl147": 2.08}}, {"state": "the saddle", "is": "a saddle", "energy_eV": 1.12, "lengths_Å": {"Cl147–Ge10": 2.41, "Si146–Ge7": 2.91, "Si146–Cl147": 2.66}, "angles_deg": {"Si146–Cl147–Ge10": 118, "Cl147–Si146–Ge7": 152}, "imaginary_wavenumber_per_cm": 198, "stiff_vibrations_per_cm": [2192, 2235], "bonded_neighbours_Å": {"Ge7": "Ge23 2.50, Ge8 2.51, Ge19 2.59, Si146 2.91", "Ge10": "Cl147 2.41, Ge26 2.47, Ge22 2.47, Ge9 2.71", "Si146": "H148 1.48, H149 1.48, Ge11 2.42, Ge7 2.91, Cl147 2.66", "Cl147": "Ge10 2.41, Si146 2.66"}, "loewdin_charges_e": {"Ge7": -0.11, "Ge10": 0.23, "Si146": 0.53, "Cl147": -0.26, "mean of all atoms": 0.03}, "gap_eV": {"r²SCAN+rVV10": 0.72, "HSE06-D3(BJ)": 1.06}, "dipole_e_Å": -0.3}, {"state": "the path's end", "is": "a minimum", "energy_eV": 0.36, "lengths_Å": {"Cl147–Ge10": 2.2, "Si146–Ge7": 2.47, "Si146–Cl147": 4.61}, "stiff_vibrations_per_cm": [2167, 2194], "bonded_neighbours_Å": {"Ge7": "Ge23 2.46, Ge8 2.53, Ge19 2.57, Si146 2.47", "Ge10": "Cl147 2.20, Ge26 2.48, Ge22 2.48, Ge9 2.55", "Si146": "H149 1.49, H148 1.49, Ge11 2.46, Ge7 2.47", "Cl147": "Ge10 2.20"}, "loewdin_charges_e": {"Ge7": -0.04, "Ge10": 0.3, "Si146": 0.4, "Cl147": -0.27, "mean of all atoms": 0.03}, "moments_muB": {"cell": 0.0, "Ge8": 0.52, "Ge9": -0.51}, "gap_eV": {"r²SCAN+rVV10": 0.65, "HSE06-D3(BJ)": 0.96}, "dipole_e_Å": -0.43}]}, "structures": {"about": "Positions in Å of the reacting groups and the atoms that hold them, with the vacuum along +z. The slab is periodic in its plane, so two bonded atoms may be printed a cell apart. The minima and saddles are r²SCAN+rVV10's.", "the path's start": "Ge7 8.67 4.05 15.58; Ge8 11.04 4.05 14.83; Ge9 0.66 8.12 15.65; Ge10 3.08 8.12 14.82; Ge11 8.86 8.09 15.18; Ge19 8.24 2.03 14.09; Ge22 3.97 5.96 14.04; Ge23 8.23 5.99 14.01; Ge26 3.96 10.27 14.04; Si146 8.02 8.31 17.38; Cl147 5.96 8.55 17.17; H148 8.24 7.13 18.24; H149 8.53 9.54 18.04", "the saddle": "Ge7 8.63 4.28 15.43; Ge8 11.07 4.10 14.85; Ge9 0.83 8.11 15.80; Ge10 3.44 8.10 15.10; Ge11 8.69 7.92 15.12; Ge19 8.18 2.08 14.15; Ge22 4.00 5.97 13.98; Ge23 8.28 6.00 13.64; Ge26 3.95 10.25 14.00; Si146 7.26 6.59 16.56; Cl147 5.13 8.17 16.82; H148 6.23 5.80 15.86; H149 7.27 6.44 18.03", "the path's end": "Ge7 8.85 4.29 15.24; Ge8 11.37 4.13 15.25; Ge9 0.84 8.11 15.26; Ge10 3.39 8.12 15.12; Ge11 8.90 7.84 15.24; Ge19 8.21 2.03 14.19; Ge22 3.99 5.97 14.03; Ge23 8.29 6.08 13.64; Ge26 3.95 10.28 14.04; Si146 8.22 6.08 16.82; Cl147 4.11 8.13 17.20; H148 6.73 6.11 16.85; H149 8.74 6.08 18.21"}, "notes_on_the_results": {"doubts": ["A further relaxation, which began with an unpaired electron on each lone dangling bond, lowered the path's end by 0.03 eV in r²SCAN+rVV10, and the values use that form. The way to it wasn't calculated, and any other state with two such bonds may be too high by about as much."]}, "run_times": ["relaxations with the learned potential PET-MAD and D3(BJ) (149 atoms): 33 s on 8 vCPUs (AMD EPYC).", "r²SCAN+rVV10 relaxation in our DFT code, with the learned potential PET-MAD choosing the steps, 25 runs (149 to 151 atoms): 127 to 1,558 s each on 16 vCPUs (AMD EPYC, Intel Xeon).", "r²SCAN+rVV10 single point in our DFT code, with a search for lower electronic states, 40 runs (149 atoms): 246 to 2,667 s each on 16 vCPUs (AMD EPYC, AMD EPYC 9755, Intel Xeon, Intel Xeon 6975P-C).", "search for the step's paths with the learned potential PET-MAD and D3(BJ), 2 runs (149 atoms): 2,088 to 4,272 s each on 16 vCPUs (AMD EPYC).", "r²SCAN+rVV10 search for saddles and their ends in our DFT code, with the learned potential PET-MAD choosing the steps, 5 runs (149 atoms): 7,045 to 16,956 s each on 16 vCPUs (AMD EPYC, Intel Xeon).", "rev-vdW-DF2 single point in our DFT code, with a search for lower electronic states, 2 runs (149 atoms): 192 to 252 s each on 16 vCPUs (AMD EPYC, Intel Xeon).", "RPBE single point in our DFT code, with a search for lower electronic states, 2 runs (149 atoms): 246 to 585 s each on 16 vCPUs (Intel Xeon).", "HSE06-D3(BJ) single point in our DFT code, with a search for lower electronic states, 2 runs (149 atoms): 38 to 40 s each on one H100.", "rev-vdW-DF2 single points on 2 structures in our DFT code, with a search for lower electronic states, 3 runs (149 atoms): 493 to 1,227 s each on 16 vCPUs (Intel Xeon, Intel Xeon 6975P-C).", "RPBE single points on 2 structures in our DFT code, with a search for lower electronic states, 3 runs (149 atoms): 439 to 1,173 s each on 16 vCPUs (AMD EPYC, Intel Xeon).", "a run of our DFT code that needed more memory (149 atoms): 1,163 s on 16 vCPUs (Intel Xeon).", "HSE06-D3(BJ) single points on 2 structures in our DFT code, with a search for lower electronic states (149 atoms): 2,818 s on 32 vCPUs (Intel Xeon).", "r²SCAN+rVV10 force constants by finite differences in our DFT code, 11 runs (149 atoms): 1,895 to 6,401 s each on 16 vCPUs (AMD EPYC, Intel Xeon, Intel Xeon 6975P-C).", "rev-vdW-DF2 single points on 3 structures in our DFT code, with a search for lower electronic states (149 atoms): 1,680 s on 16 vCPUs (Intel Xeon).", "RPBE single points on 3 structures in our DFT code, with a search for lower electronic states (149 atoms): 817 s on 16 vCPUs (Intel Xeon).", "HSE06-D3(BJ) single points on 3 structures in our DFT code, with a search for lower electronic states (149 atoms): 172 s on one H100.", "HSE06-D3(BJ) single points on 2 structures in our DFT code, with a search for lower electronic states, 2 runs (149 atoms): 79 to 91 s each on one H100.", "search for the lowest product with the learned potential PET-MAD and D3(BJ) (149 atoms): 423 s on 16 vCPUs (AMD EPYC)."]}